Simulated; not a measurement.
{"formula": "BaNi4In6", "space_group": "I-42m", "property": "electric field gradients and quadrupole couplings", "method": {"name": "r²SCAN", "program": "our DFT code", "known_error": "In our tests on 74 crystals, 83 quadrupole couplings of various elements lay typically 10% from the measured ones, and within 25% four times in five, though small ones can be far off."}, "notes": ["The gradients are for atoms at rest. Vzz is the tensor's principal value of largest size. A coupling is the size of eQVzz/h, for the isotope's tabulated quadrupole moment Q (Stone, IAEA, INDC(NDS)-0833, 2021). A site's number counts its element's sites in the structure's order.", "Spin–orbit coupling is left out, which can move the gradients at and beside In. In our tests it moved some heavy elements' by next to nothing, and Bi's in Bi₂Se₃ by over half.", "The gradient at Ni is less sure than the known error says. In our repeats of gradients over 0.3 × 10²¹ V/m² that passed our other checks, our DFT code's and VASP's sizes differed by over a quarter at 17 of 48 sites of Ni and 12 of 44 of Ir, against 4% of all others."], "caution": "Some of these results are doubtful; see the notes after them.", "structure": {"cell": {"a": 6.814, "c": 9.587}, "sites": [["Ba", "2a", 0, 0, 0], ["Ni", "8i", 0.1534, 0.1534, 0.4241], ["In", "4c", 0, 0.5, 0], ["In", "8i", 0.1868, 0.1868, 0.7056]], "relaxed_in": "r²SCAN", "starting_structure": "a guess, made by putting other elements into a known structure and scaling its cell"}, "values": {"sites": {"Ba": {"Vzz_1e21_V_per_m2": 7.9, "asymmetry": 0.0, "isotope": "137Ba", "quadrupole_coupling_size_MHz": 45.1, "highest_NQR_line_MHz": 22.5}, "Ni": {"Vzz_1e21_V_per_m2": -2.39, "asymmetry": 0.05, "isotope": "61Ni", "quadrupole_coupling_size_MHz": 9.37, "highest_NQR_line_MHz": 4.69}, "In1": {"Vzz_1e21_V_per_m2": -22.6, "asymmetry": 0.49, "Vzz_axis": "at right angles to c", "isotope": "115In", "quadrupole_coupling_size_MHz": 421, "highest_NQR_line_MHz": 68.8}, "In2": {"Vzz_1e21_V_per_m2": -22.8, "asymmetry": 0.06, "Vzz_axis": "towards a neighbouring Ni", "isotope": "115In", "quadrupole_coupling_size_MHz": 426, "highest_NQR_line_MHz": 70.9}}}, "ground_state": {"method": "r²SCAN", "program": "our DFT code", "energy_above_hull_meV_per_atom": 83, "magnetic_order": "none"}, "notes_on_the_results": {"notes": ["By Löwdin's projections, In1's p orbital along the axis of Vzz holds 0.89 electrons, and the two across it 0.59 each on average; In2's p orbital along the axis of Vzz holds 0.90 electrons, and the two across it 0.59 each on average. These counts move charge from anions to cations, so they compare only between sites with like neighbours, and to about 0.03 electron. In our tests such counts followed large changes of a gradient, but not always those of about 10%.", "At Ba and Ni, a coarser mesh of k-points may change the gradient by up to a quarter, or by 0.04 × 10²¹ V/m² where it is small."]}, "run_times": {"this_property": ["Our DFT code, r²SCAN single point with electric field gradients (11 atoms, 10×10×10 k-mesh): 25 s on 16 vCPUs (AMD EPYC).", "Our DFT code, r²SCAN single point with electric field gradients (11 atoms, 384 k-points): 27 s on 4 vCPUs (AMD EPYC).", "Our DFT code, r²SCAN single point (11 atoms, 384 k-points): 32 s on 4 vCPUs (AMD EPYC).", "Together these used 11 vCPU-minutes."]}}